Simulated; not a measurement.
{"material": "amorphous TiO₂", "defect": "S in place of Ti", "method": "These results are calculated by density functional theory, in the hybrid HSE06 unless a key names another functional. The film is modelled by 6 periodic cells, with no surface, which were chosen from 8 for a low energy and a wide gap. First the learned potential PET-MAD-S 1.6 quenched them from the melt at about 50 K/ps, with springs to keep hot anions from pairing. r²SCAN then aged each by keeping whichever of over 100 local disturbances lowered it, and r²SCAN+rVV10 relaxed it to zero stress. Plain r²SCAN then relaxed its atoms once more. Each site is a random Ti atom of a cell. The film only relaxes about the defect, and isn't melted or annealed with it, so an impurity that was there during growth may be bonded otherwise. Our plane-wave PAW DFT code relaxed each charge at fixed volume and spin, first in r²SCAN (500 eV) from distorted starts and from the neighbouring charges' structures, and then in HSE06 (450 eV) from the best of those, at Γ. Spin–orbit coupling and zero-point motion are left out. Charged cells have Kumagai and Oba's correction, and vertical levels that of Gake et al., both in our own code, with the film's dielectric constants from perturbation theory in r²SCAN, at Γ in one to three of its cells.", "known_error": "In our tests, mostly on vacancies, H and main-group guests in oxides and nitrides, a site's thermodynamic level in HSE06 moved by 0.05 eV in VASP at the same structures (root mean square), by 0.2 in a cell four times as large, and by 0.2 with 60% more starts, which moved a mean of six sites by 0.1. Most hardly moved, and a few by 1 eV or more. Those starts moved HSE06's vertical levels by 0.4 eV, and formation energies in both HSE06 and r²SCAN by 0.2, apart from two sites in Si₃N₄. Where we compared them, HSE06's gaps of such cells lay from about 1.5 eV under measured ones (SiO₂ and AlN) to about 1 over (Nb₂O₅), so whether a level near an edge is in a real film's gap isn't settled.", "check_against_measurements": "In HSE06, eleven vertical levels in amorphous oxides were 0.9 eV from measured absorption, photoemission and detrapping energies (root mean square), which misses our bar of 0.6, though an absorption also has the attraction that these leave out. The error in a change was 1.2 eV, against 2.1 for predicting none. HSE06's thermodynamic levels in two silicate glasses failed against redox potentials in melts: under 80% of pairs were in order, and changes were worse than predicting none. A melt compensates each charge and these cells don't, and the errors follow the defect's charge, by about 1 eV for each unit.", "definitions": "A level is the Fermi level at which two relaxed charges are equal in energy, whatever barrier lies between them. A vertical level keeps the atoms of its first charge, and has no attraction between electron and hole. Each method's edges are its own highest filled and lowest empty levels of the same cell with nothing added. They can be tail states, and they and the film's own traps can lie on the miscoordinated atoms that a fast quench leaves. U is the level at which a charge gains an electron less that at which it loses one. It is given only at sites where every carrier is on or beside the defect, and the spin on the S changes in both steps with no bond between anions made or broken, so its mean needn't be the difference of the mean levels. A carrier counts as spread if under about half of it lies in a sphere of 15 atoms' volume. So small a cell can't hold a shallow, hydrogen-like state. A state with no unpaired electron is spin-restricted. Each method has its own state of each charge, which is the lowest that it found, except that one with a spread carrier has to be 0.7 eV lower to count, and one with a carrier trapped elsewhere 0.5 eV. Charges that weren't tried can be lower, as the film itself can trap further carriers. A bond is any contact within 0.45 Å of the covalent radii's sum that no third atom bridges at over 80°. Formation energies have the Fermi level at the method's own valence edge, and exchange atoms with orthorhombic S₈ and ω-Ti. They leave out what the glass itself gained, where undoing the defect shows a gain. If the S held all the change, its formal valence would be the charge plus 4. An atom's spin or share is that in its Voronoi cell.", "charges_tried": ["+2", "+1", "0", "−1"], "site": "4 of 6", "place_angstrom": [4.48, 9.92, 6.96], "bonds_of_the_Ti_that_was_there_in_r2scan": "O at 1.82, O at 1.82, O at 1.82, O at 1.86 Å", "the_host_cells_atoms_by_number_of_bonds_in_r2scan": {"O": {"2": 16, "3": 46, "4": 10}, "Ti": {"4": 2, "5": 7, "6": 22, "7": 5}}, "structure_before_relaxing_made_from_the_r2scan_host": {"lattice_angstrom": [[10.589, 0.21, 0.247], [0.209, 10.843, 0.093], [0.248, 0.098, 10.787]], "positions_angstrom": {"O1": [4.36, 4.48, 0.69], "O2": [4.4, 3.55, 3.91], "O3": [6.6, 5.68, 9.8], "O4": [8.26, 1.69, 6.59], "O5": [0.23, 1.23, 9.55], "O6": [7.53, 3.65, 0.26], "O7": [5.27, 7.75, 9.95], "O8": [6.3, 8.4, 4.4], "O9": [2.71, 1.0, 9.96], "O10": [9.65, 1.86, 1.42], "O11": [5.15, 6.38, 3.42], "O12": [9.17, 4.1, 5.79], "O13": [9.73, 1.47, 4.36], "O14": [2.16, 7.64, 7.29], "O15": [6.7, 1.44, 4.33], "O16": [5.92, 8.26, 1.43], "O17": [1.65, 4.91, 0.65], "O18": [1.21, 3.0, 5.16], "O19": [9.97, 8.36, 7.82], "O20": [5.02, 11.01, 8.32], "O21": [1.53, 2.36, 2.55], "O22": [9.52, 4.67, 0.93], "O23": [6.15, 6.33, 6.13], "O24": [5.36, 10.74, 5.59], "O25": [3.48, 8.51, 4.7], "O26": [8.58, 3.46, 3.26], "O27": [1.55, 10.95, 1.4], "O28": [8.72, 2.81, 9.04], "O29": [8.7, 8.13, 2.75], "O30": [2.65, 4.91, 3.05], "O31": [4.94, 8.17, 7.07], "O32": [1.84, 6.01, 9.26], "O33": [10.25, 10.26, 3.14], "O34": [4.23, 5.68, 8.46], "O35": [10.91, 2.48, 7.53], "O36": [5.1, 2.55, 6.89], "O37": [10.17, 9.68, 0.49], "O38": [9.34, 7.13, 9.93], "O39": [0.26, 6.91, 0.8], "O40": [6.67, 3.71, 5.25], "O41": [6.74, 1.2, 0.63], "O42": [2.88, 9.31, 10.65], "O43": [2.73, 1.71, 7.47], "O44": [11.11, 8.79, 5.41], "O45": [5.82, 2.89, 9.52], "O46": [7.45, 5.16, 7.65], "O47": [3.3, 1.69, 4.91], "O48": [8.9, 10.67, 8.82], "O49": [8.42, 9.99, 5.31], "O50": [7.3, 6.3, 1.31], "O51": [4.2, 1.84, 1.37], "O52": [4.95, 10.31, 0.23], "O53": [2.67, 10.22, 6.71], "O54": [0.58, 3.67, 9.79], "O55": [10.02, 5.3, 8.28], "O56": [1.89, 4.13, 7.5], "O57": [6.98, 10.3, 2.7], "O58": [10.8, 6.26, 3.55], "O59": [3.26, 3.32, 9.47], "O60": [7.68, 5.84, 3.73], "O61": [0.97, 5.72, 5.89], "O62": [1.43, 8.18, 2.59], "O63": [10.82, 11.07, 6.74], "O64": [1.62, 10.93, 4.31], "O65": [6.15, 3.85, 2.23], "O66": [8.93, 6.74, 6.02], "O67": [0.88, 9.55, 8.85], "O68": [3.35, 6.85, 1.35], "O69": [7.35, 7.69, 8.48], "O70": [3.64, 5.91, 5.79], "O71": [7.95, 9.17, 10.67], "O72": [3.68, 9.83, 2.31], "Ti73": [6.67, 10.25, 0.93], "Ti74": [4.72, 7.19, 5.14], "Ti75": [4.5, 4.93, 2.55], "Ti76": [3.33, 4.97, 10.17], "Ti77": [9.33, 1.34, 7.91], "Ti78": [10.54, 7.0, 5.12], "Ti79": [0.19, 1.1, 2.45], "Ti80": [3.29, 0.39, 0.86], "Ti81": [7.06, 7.41, 10.6], "Ti82": [7.59, 5.26, 5.56], "Ti83": [10.26, 8.7, 2.05], "Ti84": [9.67, 3.01, 10.75], "Ti85": [5.87, 6.61, 8.03], "Ti86": [2.47, 3.14, 3.86], "Ti87": [1.69, 1.22, 5.97], "Ti88": [2.62, 5.83, 7.33], "Ti89": [1.63, 6.22, 1.99], "Ti90": [8.24, 2.57, 4.84], "Ti91": [4.11, 8.37, 0.59], "Ti92": [1.15, 9.03, 7.07], "Ti93": [7.24, 4.03, 9.18], "Ti94": [2.43, 9.41, 3.56], "Ti95": [5.74, 2.72, 0.76], "Ti96": [8.95, 6.79, 8.0], "Ti97": [1.48, 10.5, 10.35], "Ti98": [6.82, 10.24, 4.49], "Ti99": [10.8, 4.31, 6.84], "Ti100": [9.6, 9.2, 9.55], "Ti101": [10.9, 5.87, 10.48], "Ti102": [1.59, 2.42, 8.87], "Ti103": [5.2, 2.29, 5.07], "Ti104": [4.44, 1.93, 8.4], "Ti105": [7.01, 7.44, 2.92], "Ti106": [10.11, 10.49, 5.02], "Ti107": [7.96, 4.62, 2.05], "S108": [4.48, 9.92, 6.96]}}, "gap_in_hse06_ev": 4.23, "gap_in_r2scan_ev": 2.96, "levels": [{"charges": "+2/+1", "above_valence_edge_in_hse06_ev": 3.25, "below_conduction_edge_in_hse06_ev": 0.99, "above_valence_edge_in_r2scan_ev": 2.68, "notes_on_hse06": ["Here a carrier lies mainly on the film's atoms beyond the defect's first neighbours at charge +1, in a trap that the film has anyway or that the defect made."]}, {"charges": "+1/0", "above_valence_edge_in_hse06_ev": 3.22, "below_conduction_edge_in_hse06_ev": 1.01, "above_valence_edge_in_r2scan_ev": 2.17, "notes_on_hse06": ["Here a carrier lies mainly on the film's atoms beyond the defect's first neighbours at charge +1, in a trap that the film has anyway or that the defect made."]}, {"charges": "0/−1", "above_valence_edge_in_hse06_ev": 3.87, "below_conduction_edge_in_hse06_ev": 0.37, "above_valence_edge_in_r2scan_ev": 2.97}, {"charges": "+2/0", "above_valence_edge_in_hse06_ev": 3.24, "below_conduction_edge_in_hse06_ev": 1.0, "above_valence_edge_in_r2scan_ev": 2.43}], "vertical_levels": [{"from_charge": "0", "to_charge": "+1", "above_valence_edge_in_hse06_ev": 0.23, "below_conduction_edge_in_hse06_ev": 4.01}, {"from_charge": "−1", "to_charge": "0", "above_valence_edge_in_hse06_ev": 1.35, "below_conduction_edge_in_hse06_ev": 2.88}], "states_in_hse06": [{"charge": "+2", "unpaired_electrons": 0, "lowest_of_the_charges_tried_at_fermi_levels": "below 3.24 eV", "formation_energy_in_r2scan_ev": 2.02, "correction_included_in_hse06_ev": -0.05, "bonds_of_the_added_S": "O at 1.45, O at 1.48, O at 1.48, O at 1.49 Å", "unpaired_electrons_tried_in_either_method": [0], "starts": {"HSE06": 1, "r²SCAN": 7}, "largest_force_ev_per_angstrom": 0.025, "relaxed_positions_of_atoms_that_moved_over_0.15_angstrom": {"O1": [4.25, 4.54, 0.6], "O3": [6.71, 5.5, 9.79], "O7": [5.33, 7.6, 10.08], "O9": [2.93, 0.83, 9.93], "O12": [9.04, 4.09, 5.69], "O15": [6.5, 1.39, 4.51], "O20": [4.84, 10.72, 8.04], "O23": [6.14, 6.44, 6.24], "O24": [5.13, 10.52, 5.68], "O25": [3.39, 8.34, 4.57], "O26": [8.39, 3.34, 3.2], "O31": [4.78, 8.54, 6.99], "O36": [4.99, 2.45, 6.97], "O38": [9.53, 7.15, 9.88], "O45": [5.77, 2.7, 9.58], "O46": [7.0, 4.71, 7.58], "O53": [2.96, 10.13, 6.64], "O55": [9.7, 5.19, 8.11], "O65": [6.06, 3.92, 2.12], "O68": [3.42, 6.85, 1.52], "O69": [7.36, 7.47, 8.49], "Ti85": [5.94, 6.22, 8.15], "Ti87": [1.68, 1.36, 5.85], "Ti93": [7.21, 3.8, 9.16], "Ti97": [1.64, 10.52, 10.32], "Ti102": [1.48, 2.54, 8.74], "Ti103": [5.17, 2.49, 5.08], "Ti104": [4.29, 1.84, 8.42]}}, {"charge": "+1", "unpaired_electrons": 1, "carriers": "some trapped elsewhere in the film", "formation_energy_in_r2scan_ev": 4.71, "correction_included_in_hse06_ev": -0.06, "bonds_of_the_added_S": "O at 1.46, O at 1.46, O at 1.49, O at 1.50 Å", "atoms_with_most_spin": [{"atom": "Ti104", "spin": 0.85, "from_the_added_atom_angstrom": 3.3, "bonds": "O at 1.86, O at 2.04, O at 2.11, O at 2.11, O at 2.15, O at 2.17 Å"}], "other_minima": [{"uncorrected_energy_over_this_in_hse06_ev": 1.48, "unpaired_electrons": 1, "carriers": "on or beside the defect"}, {"uncorrected_energy_over_this_in_hse06_ev": 1.92, "unpaired_electrons": 1, "carriers": "on or beside the defect"}], "unpaired_electrons_tried_in_either_method": [1], "starts": {"HSE06": 3, "r²SCAN": 13}, "largest_force_ev_per_angstrom": 0.03, "relaxed_positions_of_atoms_that_moved_over_0.15_angstrom": {"O3": [6.73, 5.53, 9.79], "O5": [0.41, 1.3, 9.55], "O7": [5.34, 7.61, 10.06], "O9": [2.98, 0.85, 9.91], "O12": [9.04, 4.09, 5.69], "O15": [6.53, 1.36, 4.57], "O20": [4.86, 10.59, 8.03], "O24": [5.1, 10.49, 5.64], "O25": [3.38, 8.3, 4.53], "O26": [8.41, 3.31, 3.22], "O28": [8.71, 2.66, 9.11], "O31": [4.76, 8.47, 6.89], "O35": [10.78, 2.58, 7.47], "O36": [4.97, 2.46, 6.93], "O38": [9.52, 7.15, 9.88], "O43": [2.53, 1.57, 7.44], "O45": [5.83, 2.76, 9.63], "O46": [7.01, 4.71, 7.58], "O53": [2.96, 10.07, 6.61], "O54": [0.46, 3.78, 9.72], "O55": [9.68, 5.2, 8.1], "O69": [7.36, 7.49, 8.47], "Ti85": [5.95, 6.22, 8.14], "Ti87": [1.65, 1.36, 5.86], "Ti93": [7.24, 3.82, 9.19], "Ti97": [1.64, 10.54, 10.31], "Ti99": [10.65, 4.36, 6.77], "Ti102": [1.51, 2.58, 8.71], "Ti103": [5.13, 2.44, 5.17], "Ti104": [4.25, 1.78, 8.51], "S108": [4.43, 9.89, 6.82]}}, {"charge": "0", "unpaired_electrons": 0, "carriers": "on or beside the defect", "lowest_of_the_charges_tried_at_fermi_levels": "above 3.24 eV and below 3.87 eV", "formation_energy_in_r2scan_ev": 6.88, "bonds_of_the_added_S": "O at 1.51, O at 1.54, O at 1.56 Å", "other_minima": [{"uncorrected_energy_over_this_in_hse06_ev": 0.54, "unpaired_electrons": 2, "carriers": "some trapped elsewhere in the film"}, {"uncorrected_energy_over_this_in_hse06_ev": 0.99, "unpaired_electrons": 0, "carriers": "some trapped elsewhere in the film"}], "unpaired_electrons_tried_in_either_method": [0, 2], "starts": {"HSE06": 3, "r²SCAN": 36}, "largest_force_ev_per_angstrom": 0.036, "relaxed_positions_of_atoms_that_moved_over_0.15_angstrom": {"O5": [0.41, 1.32, 9.49], "O7": [5.34, 7.62, 10.09], "O9": [3.0, 0.8, 10.01], "O12": [8.98, 4.1, 5.7], "O15": [6.44, 1.37, 4.49], "O18": [1.08, 3.47, 4.96], "O20": [5.11, 10.84, 8.34], "O23": [6.09, 6.53, 6.22], "O24": [5.62, 10.3, 6.08], "O25": [3.44, 8.33, 4.63], "O26": [8.37, 3.31, 3.2], "O31": [5.1, 8.49, 7.56], "O35": [10.79, 2.59, 7.41], "O36": [4.99, 2.45, 6.97], "O38": [9.63, 7.16, 9.88], "O42": [2.92, 9.17, 10.73], "O43": [2.65, 1.57, 7.57], "O46": [6.98, 4.86, 7.56], "O52": [5.01, 10.21, 0.35], "O53": [2.65, 10.16, 6.49], "O54": [0.47, 3.79, 9.72], "O55": [9.67, 5.18, 8.08], "O58": [10.88, 6.34, 3.69], "O61": [0.8, 5.96, 6.11], "O65": [6.05, 3.89, 2.12], "O68": [3.41, 6.85, 1.53], "O69": [7.45, 7.5, 8.56], "Ti74": [4.72, 7.11, 4.99], "Ti78": [10.44, 7.12, 5.17], "Ti85": [5.87, 6.49, 8.14], "Ti87": [1.88, 0.87, 5.95], "Ti96": [9.11, 6.87, 8.02], "Ti97": [1.68, 10.56, 10.29], "Ti99": [10.73, 4.34, 6.68], "Ti102": [1.47, 2.62, 8.64], "Ti103": [5.12, 2.48, 5.1], "Ti104": [4.33, 1.79, 8.44], "S108": [5.88, 9.77, 7.5]}}, {"charge": "−1", "unpaired_electrons": 1, "carriers": "on or beside the defect", "lowest_of_the_charges_tried_at_fermi_levels": "above 3.87 eV", "formation_energy_in_r2scan_ev": 9.85, "correction_included_in_hse06_ev": 0.09, "bonds_of_the_added_S": "O at 1.49, O at 1.53 Å", "atoms_with_most_spin": [{"atom": "S108", "spin": 0.54}, {"atom": "O31", "spin": 0.2, "from_the_added_atom_angstrom": 1.5, "bonds": "S at 1.49, Ti at 2.31 Å"}, {"atom": "O20", "spin": 0.12, "from_the_added_atom_angstrom": 1.5, "bonds": "S at 1.53, Ti at 1.92 Å"}], "other_minima": [{"uncorrected_energy_over_this_in_hse06_ev": -0.27, "unpaired_electrons": 1, "carriers": "some trapped elsewhere in the film"}], "unpaired_electrons_tried_in_either_method": [1], "starts": {"HSE06": 2, "r²SCAN": 24}, "largest_force_ev_per_angstrom": 0.041, "relaxed_positions_of_atoms_that_moved_over_0.15_angstrom": {"O1": [4.28, 4.66, 0.63], "O2": [4.28, 3.24, 3.65], "O3": [6.75, 5.55, 9.76], "O5": [0.45, 1.34, 9.53], "O6": [7.68, 3.56, 0.24], "O7": [5.34, 7.56, 10.06], "O8": [6.17, 8.38, 4.29], "O9": [2.97, 0.88, 10.04], "O11": [5.13, 6.18, 3.39], "O12": [8.87, 4.15, 5.81], "O18": [0.85, 3.78, 4.91], "O20": [5.23, 10.95, 8.33], "O23": [5.93, 6.56, 6.21], "O24": [4.99, 11.09, 4.88], "O25": [3.39, 8.33, 4.62], "O28": [8.79, 2.62, 9.1], "O31": [5.09, 8.57, 7.65], "O35": [10.9, 2.46, 7.34], "O36": [5.03, 2.4, 6.82], "O38": [9.71, 7.11, 9.87], "O39": [0.2, 6.9, 1.03], "O40": [6.48, 3.74, 5.08], "O41": [6.94, 1.03, 0.46], "O43": [2.72, 1.56, 7.63], "O44": [10.94, 8.81, 5.43], "O46": [6.71, 4.79, 7.5], "O47": [2.9, 2.04, 5.15], "O49": [8.26, 10.05, 5.24], "O51": [4.4, 1.84, 1.22], "O53": [2.56, 10.19, 6.6], "O55": [9.19, 5.01, 8.29], "O56": [1.71, 4.16, 7.43], "O58": [10.95, 6.38, 3.83], "O61": [0.43, 5.99, 6.47], "O65": [6.17, 3.78, 2.06], "O66": [8.65, 6.79, 6.09], "O68": [3.28, 7.04, 1.49], "O69": [7.47, 7.47, 8.53], "O70": [3.45, 5.87, 5.79], "O71": [8.06, 9.01, 10.68], "Ti73": [6.75, 10.12, 0.88], "Ti74": [4.6, 7.02, 4.95], "Ti75": [4.55, 4.7, 2.47], "Ti78": [10.3, 7.09, 5.27], "Ti82": [7.31, 5.21, 5.59], "Ti85": [5.84, 6.44, 8.15], "Ti86": [2.3, 3.32, 3.9], "Ti87": [1.73, 0.89, 6.03], "Ti88": [2.47, 5.9, 7.35], "Ti89": [1.67, 6.33, 2.14], "Ti93": [7.49, 4.07, 8.97], "Ti95": [6.0, 2.53, 0.53], "Ti97": [1.66, 10.55, 10.35], "Ti98": [6.57, 10.3, 4.39], "Ti99": [10.64, 4.27, 6.69], "Ti101": [10.95, 5.88, 10.71], "Ti102": [1.56, 2.61, 8.65], "Ti103": [5.04, 2.09, 4.96], "Ti106": [9.93, 10.49, 5.02], "S108": [5.95, 9.79, 7.65]}}]}